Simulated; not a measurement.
{"fragment": "SiH3CH3", "formula": "SiCH6", "covered_by": "O*, 16 in the cell, or 12.9 a nm²", "face": "tetragonal WSi₂(112)", "about": "Part of a network of reactions for the thermal atomic layer deposition of WSi2 on itself. The slab was cut from the crystal at rev-vdW-DF2's lattice (a = 3.226, c = 7.858 Å), and is 8.4 Å thick, with its lowest 57% of atoms held and Si outermost. In rev-vdW-DF2 it had the lowest surface energy of 19 endings of 9 low-index faces that aren't polar, each in its smallest cell, at chemical potentials midway between those of the film's equilibria with its two neighbouring solids. In rev-vdW-DF2's tests of this slab with Cl, CO and an adatom, a finer k-mesh than the energies' moved an energy of adsorption by up to 0.005 eV (0.3%), a wider cell (where the site was the same) by 0.04 eV (2.4%), and more held layers by 0.09 eV (5.5%), where the percentages are of those energies' mean size. Its outer atoms shift off their symmetric places, in patterns that lie within 0.02 eV a cell of one another. The film is taken to be this form of the crystal, though it may grow in another, or be amorphous.", "method": "Plane-wave PAW DFT in our DFT code. rev-vdW-DF2 made the structures and vibrations, from starts that learned potentials proposed, and r²SCAN+rVV10, optB88-vdW and RPBE are single points on those structures. optB88-vdW is close kin to rev-vdW-DF2, so their agreement shows little. RPBE has no dispersion, so it binds large fragments too weakly, to the slab and to each other. A star marks what is adsorbed. Energies are electronic, with no zero-point energy unless they say so. PET-MAD ran with D3 dispersion. The slab is W24Si60, with its lowest 48 atoms held, in a cell of 1.24 nm² by 27.5 Å, with a dipole correction. Its k-mesh is 2×2 shifted for structures and 3×3 for energies, which are extrapolated from a Gaussian smearing of 0.2 eV. Each energy had a search for lower electronic states. rev-vdW-DF2's also tested for a magnet, and the other methods have spin only where it found one. In a bond or a structure the slab's atoms are marked (s) and the layer's (l), and z is from the slab's highest atom under the layer alone. Atoms count as bonded within 1.22 times the sum of their covalent radii plus 0.1 Å, and hollows of different stacking aren't told apart. Wavenumbers are with the slab held still, so by the reduced mass the stretch of a bond to one of its atoms is too low, by up to about half where that atom is much the lighter. The layer is held still too, so the stretch of a heavy atom's bond to one of its light atoms can be several times too low. The layer's copies are spectators, and whatever the equation names is added to them. Every structure has that same count, which stay whole on the slab but are arranged anew, and its energy is taken against the layer alone, as its own search arranged it, which needn't be the lowest way. What is added can squeeze the spectators into the rest of a small cell, which can cost more than on a wide face at this coverage. Only a metal atom that is added, bare or in a complex, may bond to spectators, and not if one of its ligands is their like. Any other bond to one counts as another species, and so as another step. Whether such a layer would form, or last at a process's temperature, isn't tested here.", "the_layer_alone_in_rev-vdW-DF2": {"copies_by_their_bonds": {"O to 2 Si": 12, "O to 2 Si and 1 W": 3, "O to 1 Si and 1 W": 1}, "copies_under_a_slab_atom": 3, "it_rebuilds_the_face": "It moves atoms of the slab by up to about 1.7 Å."}, "known_errors": ["Against 9 binding energies of H, O and small molecules on Ru, Rh and Ir, derived from measurements, the mean absolute error was 0.33 eV (29% of the mean size) in rev-vdW-DF2, 0.49 (43%) in r²SCAN+rVV10, 0.33 (29%) in optB88-vdW and 0.29 (25%) in RPBE. In rev-vdW-DF2, all of them were too strong. RPBE's error is mostly that of NH₃ and two alkanes, which it binds too weakly or not at all. In rev-vdW-DF2, 7 differences between them of over 0.2 eV (0.61 on average) were 25% off, and 100% had the right sign. So rev-vdW-DF2 missed our pass mark (0.2 eV and 25%, with differences under 50% off and 85% right in sign). Trends between faces are barely tested. No measured case had a halogen, a precursor or a large ligand, or was on Mo or a compound.", "That check is of clean faces. Among spectators only two values were checked, water's binding among O on Ru and CO's barrier to burning among O on Rh (with 0.44 of a layer, against the measured 0.5), and the mean absolute error was 0.18 eV (20% of the mean size) in rev-vdW-DF2, 0.33 (37%) in r²SCAN+rVV10, 0.18 (21%) in optB88-vdW and 0.27 (30%) in RPBE. These are too few for a pass.", "A lower arrangement may exist. A fragment that is no step's reactant has seldom had such a start.", "Of 161 random states and tops on covered faces, a search twice as long from another seed found one lower by over 0.1 eV for 29 (18%), by 1.12 eV at most, and only a higher one for 25. It found one for 1 of the 2 that had none.", "In 14 random cases with no spin in the narrower cells, VASP's r²SCAN+rVV10 gave the saddles' heights over their two ends within 0.008 eV of this program's on average (1.0% of their mean size), and 0.04 eV at worst."], "search": "The learned potential PET-MAD relaxed 112 starts, and then 64 changes to the lowest. The starts brought the free molecule down onto the layer or into a hole in it, or took its poses from the clean face, so a lower form may lie behind a barrier. Some were set aside, as it bonded to a spectator (4 starts); one of the slab's atoms left its site (2 starts). Another learned potential relaxed the lowest again. DFT relaxed 6 of the proposed structures.", "reaction": "SiH3CH3(g) → SiH3CH3*", "its_energy_eV": {"covered": {"rev-vdW-DF2": -0.58, "r²SCAN+rVV10": -0.64, "optB88-vdW": -0.69, "RPBE": 0.04, "range": "0.73 eV, 150% of their mean size (0.11 eV without RPBE)", "signs": "differ, but only by RPBE's"}, "clean": {"rev-vdW-DF2": -0.31, "r²SCAN+rVV10": -0.32, "optB88-vdW": -0.38, "RPBE": 0.15}}, "rise_from_the_clean_face_eV": {"rev-vdW-DF2": -0.27, "r²SCAN+rVV10": -0.32, "optB88-vdW": -0.31, "RPBE": -0.11, "range": "0.21 eV, 83% of their mean size (0.05 eV without RPBE)", "signs": "agree"}, "in_rev-vdW-DF2": {"bonded": "H to 1 Si", "bonded_on_the_clean_face": "no bond to the slab", "bonds_to_the_slab_Å": {"H8–Si(s)": [1.8]}, "own_bonds_Å": {"C1–H2": 1.1, "C1–H3": 1.1, "C1–H4": 1.1, "C1–Si5": 1.86, "Si5–H6": 1.49, "Si5–H7": 1.49, "Si5–H8": 1.55}, "bader_charge_e": 0.06, "bader_charges_e": {"C1": -0.76, "H2": 0.04, "H3": 0.06, "H4": 0.03, "Si5": 2.65, "H6": -0.63, "H7": -0.64, "H8": -0.68}, "work_function_eV": {"the_layer_alone": 5.9, "with_it": 5.16}, "wavenumbers_cm-1": "46 50 78 101 163 196 322 522 595 700 833 857 878 909 982 1247 1403 1416 1883 2165 2197 2951 3025 3038", "to_the_nearest_spectators_Å": ["H3–O(l) 2.54", "H8–O(l) 2.54", "H7–O(l) 3.17"], "structure_Å": "C1 0.00 0.00 3.25; H2 1.10 0.02 3.18; H3 -0.41 0.86 2.69; H4 -0.28 0.11 4.31; Si5 -0.67 -1.61 2.59; H6 -0.29 -2.81 3.38; H7 -2.13 -1.58 2.29; H8 -0.03 -1.89 1.21; Si(s) 0.86 -1.30 -0.24; O(l) -1.57 1.97 0.73; O(l) 2.26 -0.96 0.63; O(l) -4.88 -1.35 0.71"}, "notes": ["SiH3CH3* is bound differently on the clean face (no bond to the slab), so the two faces' values are of unlike states."], "notes_on_the_results": {"doubts": ["SiH3CH3*, with the layer, moves an atom of the slab by about 1.69 Å, so it doesn't simply lie on the face as that was cut."]}, "run_times": ["a search for a fragment's layers with the learned potential PET-MAD (113 atoms): 4,256 s on 16 vCPUs (AMD EPYC).", "anneals by molecular dynamics, and relaxations with a learned potential, and not DFT (100 atoms): 118 s on one shared H100.", "relaxations with a learned potential, and not DFT, 2 runs (100 to 108 atoms): 1 to 2 s each on one shared H100.", "rev-vdW-DF2 relaxation of a slab in our DFT code, 9 runs (100 to 108 atoms): 74 to 652 s each on 16 vCPUs (AMD EPYC, Intel Xeon).", "rev-vdW-DF2 single point on a slab in our DFT code, with a search for lower electronic states, 4 runs (100 to 108 atoms): 39 to 659 s each on 16 vCPUs (AMD EPYC, Intel Xeon).", "a search for a fragment's poses with the learned potential PET-MAD (92 atoms): 195 s on 16 vCPUs (AMD EPYC).", "a search for a fragment's poses among spectators with the learned potential PET-MAD (108 atoms): 1,019 s on 16 vCPUs (AMD EPYC).", "r²SCAN+rVV10 single point on a slab in our DFT code, with a search for lower electronic states, 2 runs (100 to 108 atoms): 160 to 477 s each on 16 vCPUs (AMD EPYC, Intel Xeon).", "optB88-vdW single point on a slab in our DFT code, with a search for lower electronic states, 2 runs (100 to 108 atoms): 50 to 58 s each on 16 vCPUs (AMD EPYC).", "RPBE single point on a slab in our DFT code, with a search for lower electronic states, 2 runs (100 to 108 atoms): 95 to 119 s each on 16 vCPUs (Intel Xeon).", "rev-vdW-DF2 force constants of an adsorbate by finite differences in our DFT code, 2 runs (108 atoms): 518 to 675 s each on 16 vCPUs (AMD EPYC, Intel Xeon)."]}